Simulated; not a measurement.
{"material": "amorphous SiO₂/largely crystalline HfO₂ with an oxide layer of 75% Y and 25% P", "family": "dipole layers between amorphous silica and largely crystalline hafnia", "design": {"dopant": "P", "codopant": "Y", "share": 75}, "added_cations_1e14_per_cm2": {"P": 1.81, "Y": 5.44}, "method": "Learned potentials made this structure. NEP89 quenched the two films, and PET-MAD relaxed them, and then, with every mass set to 25 u, melted the middle of the stack at 5000 K, held it at 3200 K for 4.5 ps, cooled it to 1400 K in 9 ps and then to 100 K, and relaxed it. r²SCAN at 500 eV (PAW, Γ point, dipole correction) then relaxed it for up to 12 steps, towards 0.12 eV/Å. Atoms tagged 0 stayed where the potentials put them, and those tagged 2 moved as one body. The undoped stacks' and crystalline oxides' values were calculated beforehand in the DFT code, with the same PAW files. A threshold shift is the vacuum step of a blank, which is the same stack with a layer of HfO₂, less this stack's. In trials with P alone, no chain of bonds joined the silica to the hafnia in 3 of 16 cells. The shift of such a cell is that of two separate faces with the oxide between them, and not of a bonded gate stack.", "check_against_measurements": "This method missed its check: for six elements, differences between mean shifts were 0.32 V off, where 0.25 was allowed and predicting no change gives 0.44. That supports a large change's direction, and not its size. The other quantities are unchecked. No measured shift was compared for P. Measured with Y alone, in other stacks: −0.14 V for 0.1 nm of its oxide, and −0.22 V for 0.7 nm (Zheng et al., IEEE Transactions on Electron Devices, 2022).", "limits": "There is no silicon channel, gate metal or fixed charge, and the layer was put at the interface by hand. The potentials have no explicit long-range electrostatics. PET-MAD's energies favour large dipoles more than r²SCAN's do, so it probably exaggerates differences between layers. The slab's free faces can set its gap. The melt's height is fixed by an assumed volume for each oxide, which the added thickness mostly repeats.", "note": "This is one small glass. Its step scatters from glass to glass by 0.6 to 1.2 V, depending on the layer, so only the mean of many is a prediction. A state's shares are as the DFT code divides it among the atoms, and another division would give other shares.", "zero_of_the_shifts": "The blank only adds HfO₂ to HfO₂, which should shift nothing, yet its vacuum step lies 0.26 ± 0.05 V from that of the stack with no layer, for an unknown cause. So the zero of these shifts is unsure by about that much, and those from the blank were mostly more negative than the measured ones.", "threshold_shift_of_all_cells_V": {"mean": -0.339, "standard_error": 0.076, "cells": 128, "mean_from_the_stack_with_no_layer": -0.074}, "r2SCAN": {"vacuum_step_hafnia_less_silica_eV": -2.59, "slab_gap_eV": 3.52, "highest_filled_state_shares": {"O": 0.95, "Si": 0.04, "Hf": 0.0, "Y": 0.01, "P": 0.0}, "lowest_empty_state_shares": {"O": 0.39, "Si": 0.0, "Hf": 0.61, "Y": 0.0, "P": 0.0}, "threshold_shift_V": 1.221, "largest_force_left_eV_per_angstrom": 0.604, "dopants": {"P": {"effective_coordination_number": 3.96, "oxygen_bond_angstrom": 1.535, "share_of_its_oxygens_on_Si": 0.25, "share_of_its_oxygens_on_Hf": 0.25}, "Y": {"effective_coordination_number": 5.15, "oxygen_bond_angstrom": 2.238, "share_of_its_oxygens_on_Si": 0.24, "share_of_its_oxygens_on_Hf": 0.72}}, "Si_O_Si_bridges": 42, "oxygens_on_one_Si": 12, "O_O_bonds": 0}, "structure_from_the_learned_potentials": {"cell_angstrom": [10.5, 10.5, 30.0], "elements": "O O Si O O O O Si Si O O Si O O O Si O O Si Si Si O O Si O O O Si O O Si Si O O O O O Si Si O O O Si Si O O Si O O Si O O O O O O O O O Si O Si Si O O O O Si Si O O Si Hf O O O Hf Hf O O O Hf O Hf O Hf Hf O O Hf Hf O O O O Hf O O O O Hf Hf O Hf Hf O O O O O O O O O Hf Hf Hf Hf O O O O O Hf O O Hf O O O O Hf O O O Hf Hf O O O Hf O O O O Y O Y O O O O Y Y O Y P O O O O O O P O Y", "tags": "1000101110101100011011011111001100111011010100010001010111100101000010001122121211112122222221222112121221121122111212221221111111121222112212211111111111111111111111", "positions_angstrom": [[0.829, 9.667, 14.451], [0.514, 7.755, 8.248], [7.578, 5.099, 6.286], [5.448, 2.96, 7.64], [9.858, 1.472, 11.42], [6.96, 9.418, 6.069], [8.078, 8.909, 9.809], [8.505, 1.262, 12.294], [2.707, 0.517, 9.68], [1.35, 4.02, 5.702], [5.46, 10.438, 15.041], [0.034, 3.964, 6.686], [1.314, 1.282, 9.88], [3.421, 8.95, 15.473], [3.249, 5.728, 5.932], [6.077, 6.374, 8.54], [7.47, 6.648, 5.712], [9.776, 6.707, 9.9], [10.394, 0.595, 10.195], [3.808, 7.034, 6.696], [5.08, 4.938, 11.001], [5.876, 4.477, 12.283], [5.039, 7.69, 5.867], [2.506, 1.958, 15.059], [8.632, 5.782, 12.884], [4.382, 9.193, 12.957], [7.495, 0.551, 11.19], [2.578, 5.05, 15.406], [6.71, 7.757, 7.973], [0.316, 5.029, 7.878], [6.978, 10.125, 9.914], [4.055, 9.974, 14.333], [4.504, 6.445, 8.07], [2.979, 3.756, 7.773], [0.903, 1.804, 14.702], [3.286, 0.05, 11.1], [7.92, 2.546, 12.985], [4.164, 3.02, 8.597], [9.424, 8.227, 10.424], [3.26, 0.881, 14.096], [4.05, 3.232, 5.449], [1.875, 6.073, 9.781], [5.555, 2.891, 6.034], [10.44, 0.458, 14.555], [9.461, 0.794, 8.88], [3.743, 1.508, 9.006], [9.966, 0.881, 7.35], [5.598, 9.486, 10.477], [0.534, 10.145, 7.038], [2.902, 4.169, 6.182], [2.411, 9.718, 8.777], [5.981, 6.037, 10.113], [6.595, 4.036, 5.522], [9.134, 0.372, 13.572], [0.008, 2.388, 7.074], [0.013, 9.473, 10.39], [3.063, 5.397, 16.949], [1.582, 7.062, 12.286], [3.525, 7.961, 10.743], [0.559, 6.25, 8.888], [9.084, 4.483, 6.12], [4.242, 9.265, 11.325], [1.488, 8.949, 7.692], [4.619, 3.777, 9.939], [8.576, 0.774, 6.54], [6.12, 1.372, 5.859], [6.996, 5.216, 7.821], [7.029, 0.372, 6.795], [2.616, 6.667, 11.135], [2.605, 8.134, 6.806], [6.599, 0.377, 8.419], [6.583, 7.89, 6.349], [10.098, 4.826, 16.565], [2.991, 9.012, 20.811], [6.545, 5.513, 24.543], [1.626, 0.265, 22.737], [4.247, 3.902, 20.484], [2.737, 9.012, 23.019], [8.97, 0.542, 18.473], [9.403, 3.763, 22.538], [5.944, 0.486, 19.196], [1.759, 5.488, 18.736], [0.976, 0.149, 19.775], [9.527, 3.798, 20.401], [4.103, 2.015, 24.507], [9.448, 7.112, 20.411], [0.151, 0.261, 24.124], [4.156, 0.265, 22.543], [9.352, 2.014, 24.498], [2.74, 2.014, 23.028], [7.987, 5.512, 23.015], [9.35, 5.517, 24.494], [6.547, 9.008, 24.543], [5.508, 8.817, 20.589], [1.294, 2.013, 24.551], [5.402, 0.259, 24.128], [4.154, 3.762, 22.543], [0.633, 7.96, 20.053], [7.142, 7.823, 13.258], [6.873, 3.76, 22.736], [1.772, 9.025, 18.972], [5.4, 7.26, 24.121], [2.976, 3.832, 19.002], [5.401, 3.761, 24.129], [7.989, 2.011, 23.02], [8.214, 5.421, 20.927], [2.906, 5.61, 20.797], [1.624, 3.763, 22.737], [5.823, 3.334, 19.355], [5.455, 5.555, 20.68], [9.401, 7.261, 22.532], [6.873, 0.261, 22.733], [5.907, 6.877, 15.733], [2.929, 7.355, 18.607], [4.844, 0.471, 17.031], [0.148, 3.762, 24.126], [4.255, 7.269, 16.572], [2.737, 5.514, 23.021], [1.293, 5.515, 24.545], [9.405, 0.266, 22.536], [0.284, 2.308, 20.419], [4.151, 7.26, 22.537], [6.546, 2.009, 24.547], [4.366, 0.042, 20.452], [8.194, 1.927, 20.759], [8.216, 7.098, 18.882], [9.694, 0.463, 20.514], [8.318, 9.218, 16.985], [3.423, 1.925, 20.784], [0.711, 3.704, 17.82], [0.207, 5.365, 20.143], [0.148, 7.262, 24.118], [8.566, 9.127, 20.727], [1.62, 7.263, 22.726], [4.103, 9.01, 24.493], [7.987, 9.011, 23.013], [7.18, 2.078, 18.706], [0.299, 9.476, 17.524], [6.871, 7.262, 22.726], [1.295, 9.009, 24.543], [4.293, 7.182, 20.317], [9.352, 9.013, 24.488], [4.102, 5.515, 24.498], [8.324, 4.62, 15.848], [2.94, 3.535, 14.901], [7.31, 4.346, 13.816], [3.386, 0.011, 18.631], [6.884, 8.805, 18.9], [6.328, 1.764, 16.975], [0.311, 6.339, 17.587], [8.446, 3.71, 18.68], [9.29, 8.065, 12.047], [1.89, 2.005, 18.767], [6.966, 8.661, 15.238], [3.199, 6.419, 14.79], [1.2, 7.568, 14.251], [8.562, 7.265, 13.161], [0.958, 5.23, 15.133], [9.29, 7.618, 14.488], [2.985, 1.525, 16.583], [5.496, 9.099, 17.193], [9.658, 0.636, 16.072], [3.677, 5.546, 11.556], [9.477, 10.164, 17.241], [5.401, 6.948, 18.528], [6.876, 5.386, 19.011]]}, "structure_after_r2SCAN": {"cell_angstrom": [10.5, 10.5, 30.0], "elements": "O O Si O O O O Si Si O O Si O O O Si O O Si Si Si O O Si O O O Si O O Si Si O O O O O Si Si O O O Si Si O O Si O O Si O O O O O O O O O Si O Si Si O O O O Si Si O O Si Hf O O O Hf Hf O O O Hf O Hf O Hf Hf O O Hf Hf O O O O Hf O O O O Hf Hf O Hf Hf O O O O O O O O O Hf Hf Hf Hf O O O O O Hf O O Hf O O O O Hf O O O Hf Hf O O O Hf O O O O Y O Y O O O O Y Y O Y P O O O O O O P O Y", "tags": "1000101110101100011011011111001100111011010100010001010111100101000010001122121211112122222221222112121221121122111212221221111111121222112212211111111111111111111111", "positions_angstrom": [[0.42, 9.058, 14.278], [0.514, 7.755, 8.248], [7.578, 5.099, 6.286], [5.448, 2.96, 7.64], [9.712, 1.407, 11.448], [6.96, 9.418, 6.069], [8.08, 8.9, 9.808], [8.338, 1.138, 12.278], [2.702, 0.513, 9.686], [1.35, 4.02, 5.702], [4.911, 9.796, 14.895], [0.034, 3.964, 6.686], [1.297, 1.229, 9.996], [2.957, 8.094, 15.0], [3.249, 5.728, 5.932], [6.077, 6.374, 8.54], [7.47, 6.648, 5.712], [9.788, 6.688, 9.895], [10.346, 0.569, 10.234], [3.808, 7.034, 6.696], [5.088, 4.933, 10.96], [5.88, 4.324, 12.183], [5.039, 7.69, 5.867], [2.059, 1.197, 14.95], [8.722, 5.48, 12.874], [4.262, 8.75, 12.725], [7.323, 0.549, 11.13], [1.874, 4.192, 15.313], [6.71, 7.757, 7.973], [0.316, 5.029, 7.878], [6.934, 10.078, 9.861], [3.577, 9.312, 14.076], [4.504, 6.445, 8.07], [2.979, 3.756, 7.773], [0.422, 1.108, 14.843], [3.347, -0.033, 11.058], [7.816, 2.36, 13.142], [4.164, 3.02, 8.597], [9.395, 8.19, 10.434], [2.7, 0.164, 13.873], [4.05, 3.232, 5.449], [1.881, 5.923, 9.711], [5.555, 2.891, 6.034], [9.992, -0.2, 14.464], [9.461, 0.794, 8.88], [3.743, 1.508, 9.006], [9.966, 0.881, 7.35], [5.593, 9.326, 10.365], [0.534, 10.145, 7.038], [2.902, 4.169, 6.182], [2.411, 9.718, 8.777], [6.005, 6.026, 10.112], [6.595, 4.036, 5.522], [8.808, -0.007, 13.385], [0.008, 2.388, 7.074], [-0.04, 9.442, 10.496], [2.534, 4.522, 16.776], [1.546, 7.023, 12.083], [3.436, 7.886, 10.418], [0.559, 6.25, 8.888], [9.084, 4.483, 6.12], [4.199, 9.097, 11.121], [1.488, 8.949, 7.692], [4.571, 3.799, 9.924], [8.576, 0.774, 6.54], [6.12, 1.372, 5.859], [6.996, 5.216, 7.821], [7.029, 0.372, 6.795], [2.627, 6.604, 10.991], [2.605, 8.134, 6.806], [6.599, 0.377, 8.419], [6.583, 7.89, 6.349], [9.464, 3.854, 16.815], [2.516, 7.994, 20.519], [6.149, 4.417, 24.218], [1.23, -0.831, 22.412], [4.021, 2.871, 20.19], [2.341, 7.916, 22.694], [8.477, -0.672, 18.263], [9.007, 2.667, 22.214], [5.497, -0.507, 18.909], [1.46, 4.415, 18.662], [0.506, -0.736, 19.115], [9.312, 2.777, 20.088], [3.707, 0.919, 24.182], [9.025, 6.052, 20.089], [-0.245, -0.834, 23.799], [3.76, -0.83, 22.218], [8.956, 0.919, 24.174], [2.344, 0.919, 22.703], [7.591, 4.416, 22.69], [8.954, 4.422, 24.17], [6.15, 7.912, 24.219], [5.045, 7.761, 20.233], [0.898, 0.917, 24.226], [5.006, -0.837, 23.803], [3.758, 2.666, 22.219], [-0.053, 7.46, 20.0], [6.812, 7.191, 12.805], [6.476, 2.664, 22.411], [1.256, 7.998, 18.688], [5.004, 6.164, 23.796], [2.805, 2.837, 18.677], [5.005, 2.665, 23.804], [7.593, 0.916, 22.696], [7.878, 4.285, 20.578], [2.567, 4.51, 20.532], [1.227, 2.667, 22.413], [5.598, 2.316, 19.096], [5.107, 4.569, 20.232], [9.005, 6.166, 22.207], [6.477, -0.835, 22.409], [5.364, 6.021, 15.166], [2.4, 6.316, 18.496], [4.444, -0.389, 16.869], [-0.248, 2.667, 23.802], [3.828, 6.385, 16.203], [2.341, 4.418, 22.696], [0.897, 4.419, 24.22], [9.009, -0.83, 22.211], [-0.081, 1.172, 20.39], [3.755, 6.164, 22.212], [6.15, 0.913, 24.222], [3.924, -1.02, 20.141], [7.854, 0.802, 20.436], [7.711, 6.077, 18.618], [9.342, -0.692, 20.216], [7.681, 8.257, 16.644], [3.032, 0.876, 20.467], [0.267, 2.738, 18.054], [-0.049, 4.431, 20.194], [-0.248, 6.166, 23.794], [7.96, 8.031, 20.506], [1.224, 6.167, 22.402], [3.707, 7.915, 24.169], [7.591, 7.916, 22.688], [6.906, 1.013, 18.488], [-0.295, 8.235, 17.148], [6.475, 6.166, 22.401], [0.899, 7.914, 24.219], [3.9, 6.136, 19.998], [8.956, 7.917, 24.164], [3.705, 4.419, 24.174], [7.632, 4.198, 16.18], [2.432, 2.766, 14.73], [7.103, 4.206, 13.81], [2.944, -1.046, 18.341], [6.434, 7.786, 18.565], [6.049, 0.765, 16.761], [-0.264, 5.317, 17.818], [8.221, 2.658, 18.289], [9.14, 7.843, 12.034], [1.582, 1.024, 18.597], [6.35, 7.961, 14.816], [2.401, 5.57, 14.628], [0.792, 7.032, 13.965], [8.307, 6.94, 12.979], [0.233, 4.17, 15.31], [8.663, 7.412, 14.399], [2.657, 0.721, 16.418], [4.943, 8.153, 16.83], [9.124, -0.322, 15.923], [3.739, 5.604, 11.565], [8.945, 9.048, 16.945], [4.917, 5.936, 18.048], [6.501, 4.349, 18.326]]}, "run_times": ["melt and quench of 2 cells with the learned potential PET-MAD, 64 runs (166 atoms): 2,109 to 5,119 s each on 4 vCPUs (AMD EPYC, Intel Xeon).", "r²SCAN relaxation, 128 runs (166 atoms): 110 to 1,414 s each on 16 vCPUs (AMD EPYC, Intel Xeon).", "HSE06 single point, 4 runs (166 atoms): 738 to 1,141 s each on 16 vCPUs (Intel Xeon)."]}